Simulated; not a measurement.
{"material": "P-6m2 WC(10-10) on Pm-3n Nb₃Te(110)", "family": "joints between two conductors", "design": {"substrate": "Nb3Te", "film": "WC", "fit": 1}, "method": "One abrupt interface between two stoichiometric slabs in vacuum, at 0 K, with the film strained to the substrate. Indices are on the axes of each space group's standard setting. Each crystal was relaxed beforehand in r²SCAN+rVV10 in VASP. The learned potential PET-MAD ranked its faces and endings, and with D3 chose the arrangement, and but for magnetic metals and some other magnets set the film's thinning and inner displacements and each slab's far face, which DFT holds as they are. r²SCAN+rVV10 in our DFT code (PAW, 480 eV, dipole correction) relaxed up to 6 Å on each side of the interface, and the same atoms of each slab alone, for up to three pairs of endings. The values are those of the pair with the highest work of separation less the cost of its two cuts, which is the potential's less what the bare slabs gain in DFT.", "check_against_measurements": {"summary": "The works were compared with published values for 30 pairs. The 6 pairs of solid elements, whose values rest on estimated surface energies, were 0.27 J/m² off (root mean square), but the 24 of a metal on a carbide, nitride or boride, mostly measured as liquid drops and then raised by 28% (the median by which the solid metals' calculated surface energies exceed their liquids' measured surface tensions), were 1.3 J/m² too high on average, and their differences hardly beat predicting none (1.15 against 1.26 J/m²). The work functions of 41 faces, nearly all of elements, were 0.31 eV off, and 0.11 eV too low on average. Works between other compounds, and the distance, are unchecked. About a fifth of the library was added after this comparison: most of its magnets, ordered alloys and semimetals, every crystal of over 24 atoms, and those with Pr, Nd or a noble gas.", "properties": {"work of separation": {"bar": "missed, with an error in a change of 1.18 J/m², against a bar of 0.45 and 1.44 for predicting no change", "least_change_taken_as_resolved": "1.45 J/m²"}, "contact potential": {"bar": "missed, with an error in a change of 0.41 eV, against a bar of 0.30 and 0.82 for predicting no change", "least_change_taken_as_resolved": "0.45 eV"}}}, "warnings": ["Nothing tests how far the two crystals would react in time, or whether this interface could be grown. Other faces, endings or oxygen contents can give very different values."], "caution": "Some of these results are doubtful; see the notes after them.", "substrate": {"formula": "Nb3Te", "space_group": "Pm-3n", "lattice_lengths_A": [5.254, 5.254, 5.254], "face": "(110)", "cells_in_the_ending": 1, "outer_planes_before_relaxing": "Nb₂, Nb₂ at 0.9 Å, Nb₂ at 1.9 Å, Te₂ at 2.8 Å", "on_the_relaxed_bare_face": "each element's outermost atom lies at a depth of 0.0 Å for Nb and 2.7 Å for Te", "bare_work_function_eV": 3.64}, "film": {"formula": "WC", "space_group": "P-6m2", "lattice_lengths_A": [2.905, 2.905, 2.833], "face": "(10-10)", "cells_in_the_ending": 1, "outer_planes_before_relaxing": "C, W at 0.8 Å, C at 2.5 Å", "on_the_relaxed_bare_face": "each element's outermost atom lies at a depth of 0.0 Å for C and 0.6 Å for W", "note": "The lattice lengths are the unstrained crystal's, and the bare levels the strained film's.", "bare_work_function_eV": 5.35}, "fit": "9 cells of WC(10-10) on 2 of Nb₃Te(110), with [1-219] along [1-11], in 78.1 Å² and 154 atoms; the film is strained by +4.4% and +0.9% in the plane and −1.5% along its normal", "values": {"work_of_separation_J_per_m2": 4.94, "shortest_distance_across_A": 1.99, "contact_potential_eV": 1.7}, "standard_errors": {}, "definitions": {"work_of_separation_J_per_m2": "The energy to part the interface into two relaxed slabs, with the film still strained.", "shortest_distance_across_A": "The shortest distance between an atom of the substrate and one of the film.", "contact_potential_eV": "The film's work function less the substrate's, on the bare faces that join."}, "search": ["the learned potential PET-MAD, with D3's dispersion, relaxed 30 placings of 3 pairs of endings, and has a work of separation of 5.07 J/m² for this one", "Nb₃Te ends, before relaxing and in one cell of its face, in Nb₂, Nb₂ at 0.9 Å, Nb₂ at 1.9 Å, Te₂ at 2.8 Å", "WC ends, before relaxing and in one cell of its face, in C, W at 0.8 Å, C at 2.5 Å"], "other_endings": ["in the same DFT with Nb₃Te ending in Te, Nb₂ at 0.9 Å, Nb₂ at 1.9 Å, Nb₂ at 2.8 Å (the cut goes through a plane of Te₂, and leaves it partly filled, with Te), which ranks 1.50 J/m² behind: contact potential +1.39 eV and work of separation 3.47 J/m², with a bare work function of 3.95 eV for Nb₃Te and C–Nb nearest across (its joined cell's furthest atom, of Nb, moved 2.27 Å; less sure, for a rearranged joined cell)"], "bonding": "shortest distance across 1.99 Å (C–Nb, the film's atom first); contacts within 1.17 times their covalent radii and 0.7 Å of both atoms' shortest: C–Nb 17.9 per nm² at 1.99–2.66 Å, W–Nb 1.3 per nm² at 2.82 Å", "structure": {"cell_A": [[5.254, 7.43, 0.0], [-5.254, 7.43, 0.0], [0.0, 0.0, 40.32]], "symbols": "Te Te Nb Nb Nb Nb Nb Nb Te Te Nb Nb Nb Nb Nb Nb Te Te Nb Nb Nb Nb Nb Nb Te Te Nb Nb Nb Nb Nb Nb Te Te Nb Nb Nb Nb Nb Nb Te Te Nb Nb Nb Nb Nb Nb Te Te Nb Nb Nb Nb Nb Nb Te Te Nb Nb Nb Nb Nb Nb W C W C W C W C W C W C W C W C W C W C W C W C W C W C W C W C W C W C W C W C W C W C W C W C W C W C W C W C W C W C W C W C W C W C W C W C W C W C W C W C W C W C W C W C W C", "substrate_atoms": 64, "positions_from_the_learned_potential_A": [[0.0, 0.01, 7.11], [-2.63, 11.13, 7.11], [2.63, 6.59, 8.08], [-0.0, 4.56, 8.08], [-3.94, 9.29, 9.03], [-1.31, 9.29, 9.02], [2.63, 4.69, 9.87], [-0.0, 6.46, 9.86], [0.0, 3.72, 10.83], [-2.63, 7.43, 10.83], [-2.63, 10.21, 11.73], [-0.0, 0.93, 11.73], [1.31, 5.57, 12.67], [3.94, 5.57, 12.67], [-2.63, 8.36, 13.6], [0.0, 2.79, 13.6], [0.0, 0.0, 14.52], [2.63, 3.71, 14.52], [2.63, 6.5, 15.45], [-0.0, 4.64, 15.45], [-3.93, 9.29, 16.38], [-1.3, 9.31, 16.36], [2.65, 4.58, 17.27], [-0.02, 6.54, 17.3], [0.05, 3.84, 18.3], [-2.63, 7.39, 18.18], [-2.56, 10.16, 19.18], [-0.02, 0.97, 19.01], [0.8, 6.61, 20.85], [3.58, 5.43, 20.6], [-2.86, 8.08, 20.92], [0.29, 2.79, 20.97], [0.0, 7.44, 7.11], [2.62, 11.13, 7.11], [-2.62, 6.59, 8.08], [-0.0, 11.99, 8.08], [1.31, 9.29, 9.03], [-1.31, 1.86, 9.02], [-2.63, 4.69, 9.87], [-0.0, 13.89, 9.86], [0.0, 11.15, 10.83], [2.63, 7.43, 10.83], [2.63, 10.21, 11.73], [-0.0, 8.36, 11.73], [-3.94, 5.57, 12.67], [-1.31, 5.57, 12.67], [2.63, 8.36, 13.6], [0.0, 10.22, 13.6], [0.0, 7.43, 14.52], [-2.63, 3.71, 14.52], [-2.63, 6.5, 15.45], [-0.0, 12.07, 15.45], [1.32, 9.27, 16.38], [-1.3, 1.86, 16.37], [-2.62, 4.65, 17.28], [-0.02, 13.93, 17.29], [-0.0, 11.27, 18.3], [2.57, 7.25, 18.34], [2.68, 10.13, 18.95], [-0.05, 8.49, 19.09], [1.12, 13.1, 20.55], [-1.58, 4.95, 20.74], [3.03, 8.39, 20.94], [0.75, 10.39, 20.97], [1.47, 5.52, 33.21], [1.18, 3.46, 32.55], [2.35, 4.28, 30.85], [0.3, 4.69, 30.01], [1.47, 5.52, 28.35], [1.18, 3.45, 27.53], [2.35, 4.28, 25.87], [0.3, 4.69, 25.06], [1.5, 5.49, 23.37], [1.15, 3.45, 22.75], [-2.03, 10.47, 33.21], [-2.32, 8.41, 32.55], [-1.15, 9.23, 30.85], [-3.2, 9.64, 30.01], [-2.03, 10.47, 28.35], [-2.32, 8.41, 27.53], [-1.15, 9.23, 25.88], [-3.19, 9.65, 25.09], [-2.03, 10.47, 23.37], [-2.3, 8.41, 22.82], [-0.28, 8.0, 33.21], [-0.57, 5.93, 32.55], [0.6, 6.76, 30.85], [-1.45, 7.17, 30.01], [-0.28, 7.99, 28.35], [-0.57, 5.93, 27.53], [0.6, 6.75, 25.86], [-1.43, 7.16, 25.06], [-0.27, 7.99, 23.36], [-0.56, 5.91, 22.5], [-0.86, 3.87, 33.21], [-1.16, 1.8, 32.55], [0.01, 2.63, 30.85], [-2.03, 3.04, 30.01], [-0.86, 3.87, 28.35], [-1.15, 1.8, 27.53], [0.01, 2.63, 25.88], [-2.03, 3.04, 25.05], [-0.88, 3.88, 23.38], [-1.08, 1.83, 22.53], [0.89, 1.39, 33.21], [-4.66, 6.76, 32.55], [-3.49, 7.58, 30.85], [-0.28, 0.56, 30.01], [0.89, 1.39, 28.35], [-4.65, 6.75, 27.53], [-3.48, 7.57, 25.88], [-0.27, 0.55, 25.05], [0.92, 1.39, 23.42], [-4.58, 6.77, 22.52], [-2.61, 6.35, 33.21], [-2.91, 4.28, 32.55], [-1.74, 5.11, 30.85], [-3.78, 5.52, 30.01], [-2.61, 6.34, 28.35], [-2.9, 4.28, 27.53], [-1.74, 5.1, 25.86], [-3.78, 5.51, 25.03], [-2.6, 6.33, 23.34], [-2.97, 4.28, 22.42], [3.81, 7.17, 33.21], [3.51, 5.11, 32.55], [-0.57, 13.36, 30.85], [2.64, 6.34, 30.01], [3.81, 7.17, 28.35], [3.52, 5.1, 27.53], [-0.56, 13.36, 25.86], [2.65, 6.34, 25.04], [3.84, 7.15, 23.35], [3.52, 5.11, 22.65], [0.31, 12.12, 33.21], [0.01, 10.06, 32.55], [1.18, 10.88, 30.85], [-0.86, 11.3, 30.01], [0.31, 12.12, 28.35], [0.02, 10.06, 27.53], [1.18, 10.89, 25.87], [-0.87, 11.3, 25.06], [0.3, 12.15, 23.34], [0.01, 10.05, 22.82], [2.06, 9.65, 33.21], [1.76, 7.58, 32.55], [2.93, 8.41, 30.85], [0.89, 8.82, 30.01], [2.06, 9.65, 28.35], [1.77, 7.58, 27.53], [2.94, 8.4, 25.86], [0.9, 8.81, 25.07], [2.05, 9.64, 23.39], [1.76, 7.59, 22.59]], "relaxed_positions_A": [[0.0, 0.01, 7.11], [-2.63, 11.13, 7.11], [2.63, 6.59, 8.08], [-0.0, 4.56, 8.08], [-3.94, 9.29, 9.03], [-1.31, 9.29, 9.02], [2.63, 4.69, 9.87], [-0.0, 6.46, 9.86], [0.0, 3.72, 10.83], [-2.63, 7.43, 10.83], [-2.63, 10.21, 11.73], [-0.0, 0.93, 11.73], [1.31, 5.57, 12.67], [3.94, 5.57, 12.67], [-2.63, 8.36, 13.6], [0.0, 2.79, 13.6], [0.0, 0.0, 14.52], [2.63, 3.71, 14.52], [2.63, 6.5, 15.45], [0.0, 4.64, 15.45], [-3.92, 9.28, 16.37], [-1.29, 9.3, 16.38], [2.63, 4.58, 17.33], [0.0, 6.55, 17.3], [0.04, 3.84, 18.31], [-2.62, 7.34, 18.22], [-2.51, 10.11, 19.15], [0.04, 0.99, 19.04], [0.86, 6.6, 20.86], [3.66, 5.44, 20.62], [-2.81, 8.12, 20.95], [0.3, 2.84, 20.97], [0.0, 7.44, 7.11], [2.62, 11.13, 7.11], [-2.62, 6.59, 8.08], [-0.0, 11.99, 8.08], [1.31, 9.29, 9.03], [-1.31, 1.86, 9.02], [-2.63, 4.69, 9.87], [-0.0, 13.89, 9.86], [0.0, 11.15, 10.83], [2.63, 7.43, 10.83], [2.63, 10.21, 11.73], [-0.0, 8.36, 11.73], [-3.94, 5.57, 12.67], [-1.31, 5.57, 12.67], [2.63, 8.36, 13.6], [0.0, 10.22, 13.6], [0.0, 7.43, 14.52], [-2.63, 3.71, 14.52], [-2.63, 6.5, 15.45], [0.0, 12.07, 15.45], [1.34, 9.27, 16.37], [-1.29, 1.88, 16.41], [-2.59, 4.62, 17.29], [0.0, 13.96, 17.29], [0.01, 11.28, 18.26], [2.61, 7.28, 18.37], [2.65, 10.11, 19.0], [-0.03, 8.48, 19.12], [1.2, 13.06, 20.54], [-1.52, 5.03, 20.73], [3.06, 8.47, 20.97], [0.51, 10.43, 20.95], [1.52, 5.55, 33.2], [1.23, 3.49, 32.54], [2.4, 4.31, 30.84], [0.35, 4.72, 30.0], [1.52, 5.55, 28.34], [1.23, 3.48, 27.52], [2.4, 4.31, 25.87], [0.35, 4.73, 25.05], [1.55, 5.51, 23.37], [1.2, 3.47, 22.78], [-1.98, 10.51, 33.2], [-2.27, 8.44, 32.54], [-1.1, 9.27, 30.84], [-3.15, 9.68, 30.0], [-1.98, 10.5, 28.34], [-2.27, 8.44, 27.52], [-1.1, 9.26, 25.86], [-3.14, 9.68, 25.08], [-1.99, 10.51, 23.4], [-2.25, 8.45, 22.84], [-0.23, 8.03, 33.2], [-0.52, 5.96, 32.54], [0.65, 6.79, 30.84], [-1.4, 7.2, 30.0], [-0.23, 8.03, 28.34], [-0.52, 5.96, 27.52], [0.65, 6.78, 25.85], [-1.38, 7.19, 25.04], [-0.22, 8.03, 23.37], [-0.51, 5.95, 22.51], [-0.81, 3.9, 33.2], [-1.11, 1.84, 32.54], [0.06, 2.66, 30.84], [-1.98, 3.07, 30.0], [-0.81, 3.9, 28.34], [-1.1, 1.83, 27.52], [0.06, 2.66, 25.86], [-1.99, 3.08, 25.04], [-0.83, 3.93, 23.38], [-1.04, 1.87, 22.54], [0.94, 1.42, 33.2], [-4.61, 6.79, 32.54], [-3.44, 7.61, 30.84], [-0.23, 0.6, 30.0], [0.94, 1.42, 28.34], [-4.6, 6.79, 27.52], [-3.43, 7.6, 25.86], [-0.23, 0.58, 25.04], [0.95, 1.42, 23.41], [-4.53, 6.81, 22.49], [-2.56, 6.38, 33.2], [-2.86, 4.31, 32.54], [-1.69, 5.14, 30.84], [-3.73, 5.55, 30.0], [-2.56, 6.38, 28.34], [-2.85, 4.31, 27.52], [-1.69, 5.14, 25.85], [-3.73, 5.55, 25.02], [-2.56, 6.37, 23.35], [-2.92, 4.33, 22.44], [3.86, 7.2, 33.2], [3.56, 5.14, 32.54], [-0.52, 13.39, 30.84], [2.69, 6.37, 30.0], [3.86, 7.2, 28.34], [3.57, 5.14, 27.52], [-0.52, 13.39, 25.86], [2.7, 6.37, 25.04], [3.88, 7.18, 23.35], [3.56, 5.13, 22.67], [0.36, 12.16, 33.2], [0.06, 10.09, 32.54], [1.23, 10.92, 30.84], [-0.81, 11.33, 30.0], [0.36, 12.15, 28.34], [0.07, 10.09, 27.52], [1.23, 10.92, 25.86], [-0.82, 11.33, 25.06], [0.35, 12.18, 23.36], [0.04, 10.08, 22.86], [2.11, 9.68, 33.2], [1.81, 7.62, 32.54], [2.98, 8.44, 30.84], [0.94, 8.85, 30.0], [2.11, 9.68, 28.34], [1.82, 7.61, 27.52], [2.99, 8.43, 25.85], [0.94, 8.84, 25.05], [2.09, 9.69, 23.38], [1.81, 7.62, 22.59]], "largest_force_eV_per_A": 0.079}, "notes_on_the_results": {"warnings": ["The joined cell has rearranged, moving an atom of Nb in Nb₃Te by 1.4 Å, and another search could end elsewhere."]}, "run_times": ["structure search with the learned potential PET-MAD and D3 (154 atoms): 331 s on 16 vCPUs (AMD EPYC).", "r²SCAN+rVV10 relaxation of a slab in our DFT code, 5 runs (64 to 154 atoms): 59 to 754 s each on 16 vCPUs (AMD EPYC).", "r²SCAN+rVV10 single point of a slab in our DFT code, 5 runs (64 to 154 atoms): 57 to 343 s each on 16 vCPUs (AMD EPYC, Intel Xeon)."]}